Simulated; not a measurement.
{"formula": "CdI2", "space_group": "P-3m1", "property": "effective masses", "method": {"name": "r²SCAN+rVV10 without spin–orbit coupling or phonons, as the bare bands' conductivity masses, averaged over each edge's carriers at 300 K", "program": "The DFT code and BoltzTraP2 26.3.1", "known_error": "In our tests against HSE06 with spin–orbit coupling, r²SCAN's mean masses were 8% off for the electrons of 12 semiconductors and 13% off for the holes of nine, which were mostly too light."}, "notes": ["A carrier's mass is the harmonic mean over directions.", "The distance to the next band is the least at one k-point, among the states within 0.1 eV of the edge.", "Spin–orbit coupling on its heavy atoms can change the masses markedly.", "Coordinates of k are in the reciprocal axes of the conventional cell.", "The remaining notes are on the crystal's structure and ground state.", "The gap of a halide in r²SCAN+rVV10 is typically 25 to 35% too narrow, by our tests.", "With spin–orbit coupling a gap in r²SCAN+rVV10 is usually too narrow, so it needn't be nearer the real one than the gap without."], "structure": {"cell": {"a": 4.246, "c": 27.575}, "sites": [["Cd", "1a", 0, 0, 0], ["Cd", "1b", 0, 0, 0.5], ["Cd", "2d", "1/3", "2/3", 0.25], ["I", "2c", 0, 0, 0.1876], ["I", "2d", "1/3", "2/3", 0.4376], ["I", "2d", "1/3", "2/3", 0.6877], ["I", "2d", "1/3", "2/3", 0.9376]], "relaxed_in": "r²SCAN+rVV10", "starting_structure": "a calculated one from the Materials Project"}, "values": {"electron_mass_mₑ": 0.59, "electron_masses_by_direction_mₑ": {"in the ab plane": 0.46, "along c": 1.4}, "electron_density_of_states_mass_mₑ": 1.2, "effective_density_of_conduction_states_at_300_K_per_cm3": 3.4e+19, "conduction_bottom_at": "M", "distance_to_the_next_conduction_band_eV": 0.04, "hole_mass_mₑ": 1.5, "hole_masses_by_direction_mₑ": {"in the ab plane": 1.2, "along c": 3.2}, "hole_density_of_states_mass_mₑ": 5.3, "effective_density_of_valence_states_at_300_K_per_cm3": 3.1e+20, "valence_top_at": "near k = (0.1, 0, 0.04)", "distance_to_the_next_valence_band_eV": 0.0}, "ground_state": {"method": "r²SCAN+rVV10", "program": "dft", "energy_above_hull_meV_per_atom": 0, "magnetic_order": "none"}, "run_times": {"this_property": ["r²SCAN+rVV10 single point with band energies, 2 runs (12 atoms, 27 k-points): 22 s (bands at 1 k-point) and 25 s (bands at 19 k-points) on 4 vCPUs (Intel Xeon).", "r²SCAN+rVV10 single point with band energies, 5 runs (12 atoms, 27 k-points): from 7 s (bands at 34 k-points) to 58 s (bands at 320 k-points) on 16 vCPUs, summing to 2.3 min.", "BoltzTraP2, band interpolation and Boltzmann transport (12 atoms, 22 bands, 384 irreducible k-points): 14 s on 4 vCPUs (Intel Xeon).", "Together these used 41 vCPU-minutes."]}}